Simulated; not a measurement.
{"material": "amorphous SiO₂/largely crystalline HfO₂ with an oxide layer of 75% Dy and 25% Zr", "family": "dipole layers between amorphous silica and largely crystalline hafnia", "design": {"dopant": "Dy", "codopant": "Zr", "share": 25}, "added_cations_1e14_per_cm2": {"Dy": 5.44, "Zr": 1.81}, "method": "Learned potentials made this structure. NEP89 quenched the two films, and PET-MAD relaxed them, and then, with every mass set to 25 u, melted the middle of the stack at 5000 K, held it at 3200 K for 4.5 ps, cooled it to 1400 K in 9 ps and then to 100 K, and relaxed it. r²SCAN in our DFT code at 500 eV (PAW, Γ point, dipole correction) then relaxed it for up to 12 steps, towards 0.12 eV/Å. Atoms tagged 0 stayed where the potentials put them, and those tagged 2 moved as one body. The undoped stacks' and crystalline oxides' values were calculated beforehand in our DFT code, with the same PAW files. A threshold shift is the vacuum step of a blank, which is the same stack with a layer of HfO₂, less this stack's. The learned potential is poor for open 4f shells, so it melted Y in place of Dy, and only the DFT relaxation tells the two apart. There Dy is trivalent, with its 4f electrons held in the core, so their levels are left out of the gap.", "check_against_measurements": "This method missed its check: for six elements, differences between mean shifts were 0.32 V off, where 0.25 was allowed and predicting no change gives 0.44. That supports a large change's direction, and not its size. The other quantities are unchecked. Measured with Dy alone, in other stacks: about −0.25 V from a 1 nm cap, of which an unknown share reached the interface (Van Elshocht et al., Journal of Vacuum Science and Technology B 27, 209, 2009). No measured shift was compared for Zr.", "limits": "There is no silicon channel, gate metal or fixed charge, and the layer was put at the interface by hand. The potentials have no explicit long-range electrostatics. PET-MAD's energies favour large dipoles more than r²SCAN's do, so it probably exaggerates differences between layers. The slab's free faces can set its gap. The melt's height is fixed by an assumed volume for each oxide, which the added thickness mostly repeats.", "note": "This is one small glass. Its step scatters from glass to glass by 0.6 to 1.2 V, depending on the layer, so only the mean of many is a prediction. A state's shares are as our DFT code divides it among the atoms, and another division would give other shares.", "caution": "Some of these results are doubtful; see the notes after them.", "zero_of_the_shifts": "The blank only adds HfO₂ to HfO₂, which should shift nothing, yet its vacuum step lies 0.26 ± 0.05 V from that of the stack with no layer, for an unknown cause. So the zero of these shifts is unsure by about that much, and those from the blank were mostly more negative than the measured ones.", "threshold_shift_of_all_cells_V": {"mean": -0.361, "standard_error": 0.074, "cells": 127, "mean_from_the_stack_with_no_layer": -0.1}, "r2SCAN": {"vacuum_step_hafnia_less_silica_eV": -2.023, "slab_gap_eV": 3.45, "highest_filled_state_shares": {"O": 0.94, "Si": 0.03, "Hf": 0.0, "Dy": 0.03, "Zr": 0.0}, "lowest_empty_state_shares": {"O": 0.38, "Si": 0.0, "Hf": 0.49, "Dy": 0.0, "Zr": 0.13}, "threshold_shift_V": 0.608, "largest_force_left_eV_per_angstrom": 0.103, "dopants": {"Dy": {"effective_coordination_number": 5.53, "oxygen_bond_angstrom": 2.281, "share_of_its_oxygens_on_Si": 0.54, "share_of_its_oxygens_on_Hf": 0.5}, "Zr": {"effective_coordination_number": 5.39, "oxygen_bond_angstrom": 2.094, "share_of_its_oxygens_on_Si": 0.42, "share_of_its_oxygens_on_Hf": 0.58}}, "Si_O_Si_bridges": 39, "oxygens_on_one_Si": 18, "O_O_bonds": 0}, "structure_from_the_learned_potentials": {"cell_angstrom": [10.5, 10.5, 29.0], "elements": "O O O O O Si Si O Si Si Si O Si Si O O O Si O Si Si O O Si Si Si O O O O O Si O O O O O O O O Si O O O Si O O O O O O O O Si O O O Si Si O Si Si Si O Si O Si O O O O O Hf O O O Hf O Hf O O O O O O O Hf O O O Hf Hf O O O O Hf O O O O O O Hf Hf O Hf O Hf O O Hf O O Hf Hf O O Hf O Hf O Hf O Hf O Hf O O Hf O Hf O O Hf O O O O O O O Hf Hf O Dy O O Zr O Dy Dy O O O O O Dy Dy Zr O O O O Dy", "tags": "101011000000111100101101001100010011001110100001010111001011010010110110211222221212112212212221212111111112222111222112211211122212121221211211111111111111111111111", "positions_angstrom": [[8.553, 7.449, 10.993], [6.463, 9.793, 5.156], [7.588, 5.896, 15.197], [7.145, 3.904, 5.537], [1.452, 4.139, 12.619], [9.402, 0.887, 8.951], [5.062, 9.721, 5.994], [4.737, 3.018, 6.08], [2.286, 0.317, 6.074], [1.471, 7.931, 7.342], [6.609, 5.971, 8.429], [3.157, 4.156, 7.81], [2.063, 5.468, 11.86], [8.69, 5.768, 14.03], [1.338, 8.26, 8.93], [1.112, 6.774, 12.173], [5.326, 6.929, 8.055], [5.747, 4.28, 6.272], [3.522, 5.931, 12.326], [3.699, 2.698, 7.27], [1.36, 9.652, 9.793], [2.384, 2.679, 9.844], [3.79, 0.089, 5.438], [2.896, 5.958, 15.692], [8.681, 3.822, 6.105], [6.807, 9.943, 8.423], [10.33, 10.281, 9.723], [0.539, 1.331, 14.271], [4.597, 8.189, 5.884], [6.177, 4.528, 7.822], [0.676, 4.201, 8.449], [3.45, 1.466, 9.665], [8.748, 3.639, 7.724], [8.982, 10.395, 5.217], [8.182, 5.376, 12.498], [6.841, 5.818, 10.03], [1.889, 9.407, 6.785], [8.011, 6.479, 7.708], [9.7, 2.31, 9.677], [7.77, 0.691, 8.926], [2.142, 4.113, 9.113], [4.516, 2.015, 8.488], [9.83, 4.657, 14.478], [9.978, 0.842, 7.433], [9.97, 1.032, 5.817], [5.452, 10.163, 7.533], [8.366, 7.775, 5.394], [2.558, 0.146, 9.284], [2.732, 6.909, 7.09], [1.618, 9.27, 11.33], [0.962, 0.732, 5.209], [2.867, 1.492, 13.3], [4.231, 1.167, 11.032], [1.96, 0.459, 14.181], [9.45, 2.54, 5.458], [2.49, 1.681, 6.947], [4.246, 9.87, 13.119], [7.912, 9.303, 5.735], [7.345, 8.643, 11.241], [6.667, 9.048, 9.782], [9.066, 6.73, 6.449], [8.206, 5.824, 10.94], [4.341, 6.862, 6.745], [4.889, 5.607, 5.84], [4.312, 0.925, 12.637], [9.337, 5.275, 5.767], [9.711, 3.79, 9.016], [6.197, 8.28, 12.296], [0.046, 7.358, 6.779], [2.2, 5.245, 10.231], [9.254, 4.893, 10.121], [7.828, 9.237, 7.369], [9.608, 9.453, 22.304], [2.433, 4.435, 15.297], [6.798, 4.417, 17.784], [0.221, 0.703, 22.025], [6.939, 7.702, 23.395], [5.788, 2.453, 23.834], [4.349, 2.451, 22.315], [2.98, 9.444, 23.777], [9.34, 9.453, 20.179], [0.536, 5.953, 23.84], [9.316, 7.291, 14.081], [5.789, 5.956, 23.834], [8.445, 2.148, 15.873], [2.123, 2.124, 18.845], [6.94, 4.204, 23.4], [2.979, 5.948, 23.788], [1.065, 7.505, 19.152], [0.221, 4.201, 22.028], [9.605, 2.453, 22.307], [2.935, 7.943, 19.613], [2.943, 0.701, 21.829], [5.468, 4.201, 22.018], [2.98, 2.443, 23.793], [3.824, 6.032, 19.811], [9.607, 5.953, 22.303], [4.172, 2.458, 20.303], [0.536, 2.45, 23.844], [0.539, 9.415, 16.661], [6.4, 7.538, 17.956], [1.687, 6.619, 16.626], [6.86, 9.455, 19.615], [6.904, 2.467, 17.065], [0.179, 2.672, 18.448], [6.065, 9.187, 15.864], [0.099, 9.246, 18.648], [5.47, 7.699, 22.009], [4.351, 5.949, 22.314], [2.946, 7.689, 21.829], [8.227, 2.457, 23.772], [7.77, 7.584, 19.664], [4.318, 0.62, 18.007], [3.577, 8.481, 17.698], [1.688, 7.698, 23.414], [1.686, 4.198, 23.42], [8.196, 4.203, 21.815], [2.986, 7.286, 14.691], [0.868, 3.524, 14.368], [8.196, 0.707, 21.815], [6.937, 0.704, 23.398], [9.247, 5.986, 20.068], [3.313, 0.704, 19.714], [8.227, 9.454, 23.765], [2.99, 4.022, 19.693], [9.744, 0.713, 18.132], [8.05, 0.665, 19.582], [2.944, 4.191, 21.836], [0.537, 9.451, 23.841], [4.353, 9.449, 22.306], [2.687, 0.312, 15.656], [1.688, 0.699, 23.416], [1.782, 9.87, 19.503], [0.224, 7.704, 22.02], [7.965, 4.252, 19.648], [5.788, 9.453, 23.828], [8.228, 5.957, 23.767], [8.641, 9.879, 15.068], [8.198, 7.701, 21.813], [4.243, 9.396, 20.192], [6.672, 5.863, 19.886], [5.466, 0.703, 22.013], [9.757, 0.739, 15.901], [5.639, 9.544, 17.776], [0.753, 2.534, 16.485], [0.004, 5.953, 18.055], [9.5, 2.418, 20.173], [5.722, 1.402, 13.191], [5.341, 5.679, 18.073], [1.173, 4.43, 19.057], [10.254, 8.484, 12.479], [3.366, 2.3, 16.708], [9.074, 7.794, 17.985], [4.048, 3.995, 18.072], [7.113, 0.49, 17.694], [5.333, 2.356, 16.043], [1.551, 9.395, 13.945], [7.9, 7.887, 15.952], [3.213, 8.021, 12.546], [2.319, 8.714, 16.034], [8.282, 9.708, 12.056], [7.068, 2.417, 19.322], [9.285, 4.088, 18.085], [4.341, 5.964, 16.39], [6.592, 10.025, 13.745]]}, "structure_after_r2SCAN": {"cell_angstrom": [10.5, 10.5, 29.0], "elements": "O O O O O Si Si O Si Si Si O Si Si O O O Si O Si Si O O Si Si Si O O O O O Si O O O O O O O O Si O O O Si O O O O O O O O Si O O O Si Si O Si Si Si O Si O Si O O O O O Hf O O O Hf O Hf O O O O O O O Hf O O O Hf Hf O O O O Hf O O O O O O Hf Hf O Hf O Hf O O Hf O O Hf Hf O O Hf O Hf O Hf O Hf O Hf O O Hf O Hf O O Hf O O O O O O O Hf Hf O Dy O O Zr O Dy Dy O O O O O Dy Dy Zr O O O O Dy", "tags": "101011000000111100101101001100010011001110100001010111001011010010110110211222221212112212212221212111111112222111222112211211122212121221211211111111111111111111111", "positions_angstrom": [[8.545, 7.468, 10.939], [6.463, 9.793, 5.156], [7.613, 6.056, 15.11], [7.145, 3.904, 5.537], [1.434, 4.306, 12.446], [9.39, 0.893, 8.946], [5.062, 9.721, 5.994], [4.737, 3.018, 6.08], [2.286, 0.317, 6.074], [1.471, 7.931, 7.342], [6.609, 5.971, 8.429], [3.157, 4.156, 7.81], [2.097, 5.619, 11.721], [8.708, 5.905, 13.946], [1.334, 8.278, 8.923], [1.165, 6.933, 12.022], [5.326, 6.929, 8.055], [5.747, 4.28, 6.272], [3.563, 6.054, 12.193], [3.699, 2.698, 7.27], [1.364, 9.704, 9.72], [2.412, 2.737, 9.876], [3.79, 0.089, 5.438], [2.927, 6.134, 15.439], [8.681, 3.822, 6.105], [6.807, 9.943, 8.423], [10.309, 10.274, 9.72], [0.512, 1.498, 14.005], [4.597, 8.189, 5.884], [6.177, 4.528, 7.822], [0.676, 4.201, 8.449], [3.425, 1.49, 9.625], [8.748, 3.639, 7.724], [8.982, 10.395, 5.217], [8.184, 5.412, 12.461], [6.831, 5.822, 10.027], [1.889, 9.407, 6.785], [8.011, 6.479, 7.708], [9.7, 2.313, 9.677], [7.762, 0.689, 8.935], [2.148, 4.145, 9.095], [4.516, 2.015, 8.488], [9.888, 4.867, 14.438], [9.978, 0.842, 7.433], [9.97, 1.032, 5.817], [5.452, 10.163, 7.533], [8.366, 7.775, 5.394], [2.507, 0.217, 9.164], [2.732, 6.909, 7.09], [1.702, 9.397, 11.25], [0.962, 0.732, 5.209], [2.891, 1.68, 13.153], [4.218, 1.075, 10.941], [1.938, 0.646, 13.981], [9.45, 2.54, 5.458], [2.49, 1.681, 6.947], [4.266, 10.025, 13.133], [7.912, 9.303, 5.735], [7.34, 8.653, 11.181], [6.64, 9.016, 9.737], [9.066, 6.73, 6.449], [8.208, 5.842, 10.903], [4.341, 6.862, 6.745], [4.889, 5.607, 5.84], [4.33, 1.049, 12.557], [9.337, 5.275, 5.767], [9.714, 3.791, 9.009], [6.173, 8.366, 12.241], [0.046, 7.358, 6.779], [2.235, 5.365, 10.106], [9.26, 4.912, 10.096], [7.828, 9.237, 7.369], [9.583, 9.691, 21.979], [2.472, 4.603, 15.064], [6.768, 4.635, 17.524], [0.196, 0.941, 21.699], [6.914, 7.94, 23.07], [5.763, 2.691, 23.509], [4.324, 2.689, 21.99], [2.955, 9.682, 23.452], [9.321, 9.682, 19.874], [0.511, 6.191, 23.515], [9.315, 7.434, 13.911], [5.764, 6.194, 23.509], [8.47, 2.337, 15.563], [2.104, 2.36, 18.548], [6.915, 4.442, 23.075], [2.954, 6.186, 23.463], [1.051, 7.71, 18.854], [0.196, 4.439, 21.702], [9.58, 2.691, 21.982], [2.919, 8.171, 19.293], [2.918, 0.939, 21.504], [5.444, 4.439, 21.693], [2.955, 2.681, 23.468], [3.82, 6.262, 19.516], [9.582, 6.191, 21.978], [4.152, 2.698, 19.98], [0.511, 2.688, 23.519], [0.505, 9.565, 16.387], [6.394, 7.766, 17.682], [1.735, 6.783, 16.398], [6.849, 9.69, 19.313], [6.929, 2.712, 16.75], [0.163, 2.9, 18.141], [6.062, 9.4, 15.62], [0.092, 9.447, 18.365], [5.445, 7.937, 21.684], [4.326, 6.187, 21.989], [2.921, 7.927, 21.503], [8.202, 2.695, 23.447], [7.752, 7.81, 19.363], [4.308, 0.865, 17.702], [3.603, 8.686, 17.413], [1.663, 7.936, 23.088], [1.662, 4.436, 23.095], [8.171, 4.441, 21.49], [2.953, 7.466, 14.444], [0.865, 3.682, 14.187], [8.171, 0.945, 21.49], [6.912, 0.942, 23.072], [9.242, 6.209, 19.746], [3.296, 0.94, 19.395], [8.202, 9.692, 23.44], [2.956, 4.254, 19.372], [9.736, 0.918, 17.831], [8.041, 0.892, 19.259], [2.919, 4.429, 21.511], [0.512, 9.689, 23.516], [4.328, 9.687, 21.981], [2.633, 0.515, 15.469], [1.664, 0.937, 23.09], [1.778, 10.087, 19.184], [0.199, 7.942, 21.694], [7.948, 4.484, 19.327], [5.764, 9.691, 23.502], [8.203, 6.195, 23.442], [8.637, 10.052, 14.815], [8.173, 7.939, 21.487], [4.232, 9.633, 19.873], [6.662, 6.093, 19.605], [5.442, 0.941, 21.688], [9.748, 0.904, 15.631], [5.621, 9.776, 17.507], [0.776, 2.726, 16.202], [-0.021, 6.168, 17.712], [9.497, 2.644, 19.856], [5.752, 1.576, 13.013], [5.322, 5.913, 17.793], [1.131, 4.655, 18.75], [10.286, 8.615, 12.318], [3.371, 2.53, 16.411], [9.059, 8.009, 17.703], [4.006, 4.249, 17.757], [7.099, 0.736, 17.389], [5.352, 2.608, 15.758], [1.523, 9.581, 13.772], [7.883, 8.093, 15.734], [3.323, 8.162, 12.344], [2.304, 8.907, 15.763], [8.278, 9.765, 11.908], [7.064, 2.642, 19.037], [9.259, 4.295, 17.749], [4.401, 6.179, 16.069], [6.633, 10.208, 13.557]]}, "notes_on_the_results": {"known_limit": "Where our DFT code holds a lanthanide's 4f shell in the core, it uses pslibrary's PAW files with an added f projector. That projector was set by agreement with VASP, so a repeat in VASP isn't wholly independent. "}, "run_times": ["melt and quench of 2 cells with the learned potential PET-MAD, 64 runs (165 atoms): 3,005 to 5,240 s each on 4 vCPUs (AMD EPYC).", "r²SCAN relaxation in our DFT code, 128 runs (165 atoms): 149 to 958 s each on 16 vCPUs (AMD EPYC, Intel Xeon).", "HSE06 single point in our DFT code, 4 runs (165 atoms): 611 to 1,019 s each on 16 vCPUs (AMD EPYC, Intel Xeon)."]}